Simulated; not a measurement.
{"series": "Ions by the loss of F from SnF₃₋ₙBrₙ, in the gas", "what_changes": "the number of F ligands that Br replaces, n", "about": "These values are gathered from the members' own records, and the series may have further members that aren't given here. A pair of members is compared in the methods that have both. The methods disagree on it if two put it in opposite orders, each by more than any stated margin, and it's otherwise too close to tell if one is within that margin. Signs are counted likewise. A percentage is null where the mean size is within the margin. Agreement between methods doesn't show that they're right.", "quantities": [{"quantity": "the threshold at 0 K of dissociative attachment, with the electron on what is lost, in eV", "methods_and_checks": ["A threshold is the least energy that an electron has to bring for the parts at rest, with no barrier or resonance calculated, and a negative one means that the step gives out energy. Single points in PySCF, in a triple-zeta basis with diffuse functions (quadruple zeta for CCSD(T)), on ωB97X-D3(BJ) structures, with a shared spin–orbit shift and, unless the value is vertical, zero-point energy. A member may never have been made. Each ion has the lowest form that any start reached. Other isomers weren't searched for, and may lie lower. Thresholds of attachment aren't checked against measurements."], "members": [{"member": "e⁻ + SnF3 → SnF2 + F⁻", "ωB97M-V": -0.77, "PBE0-D3(BJ)": -0.66, "r²SCAN-D4": -0.5, "B2GP-PLYP-D3(BJ)": -0.88, "CCSD(T)": -0.78}, {"member": "e⁻ + SnF2Br → SnFBr + F⁻", "ωB97M-V": -0.51, "PBE0-D3(BJ)": -0.43, "r²SCAN-D4": -0.28, "B2GP-PLYP-D3(BJ)": -0.63, "CCSD(T)": -0.53}, {"member": "e⁻ + SnFBr2 → SnBr2 + F⁻", "ωB97M-V": -0.34, "PBE0-D3(BJ)": -0.28, "r²SCAN-D4": -0.13, "B2GP-PLYP-D3(BJ)": -0.47, "CCSD(T)": -0.37}], "agreement": {"margin": 0.05, "all methods": {"on_each_member's_sign": {"agree": 3, "disagree": 0}, "on_each_pair's_order": {"agree": 3, "disagree": 0}}, "PBE0-D3(BJ) against ωB97M-V": {"on_each_member's_sign": {"agree": 3, "disagree": 0}, "on_each_pair's_order": {"agree": 3, "disagree": 0}, "mean_difference": 0.0833, "mean_absolute_difference_as_percent_of_the_mean_size": 15.4, "mean_absolute_difference_in_changes_between_members_as_percent_of_their_mean_size": 11.6}, "r²SCAN-D4 against ωB97M-V": {"on_each_member's_sign": {"agree": 3, "disagree": 0}, "on_each_pair's_order": {"agree": 3, "disagree": 0}, "mean_difference": 0.237, "mean_absolute_difference_as_percent_of_the_mean_size": 43.8, "mean_absolute_difference_in_changes_between_members_as_percent_of_their_mean_size": 14.0}, "B2GP-PLYP-D3(BJ) against ωB97M-V": {"on_each_member's_sign": {"agree": 3, "disagree": 0}, "on_each_pair's_order": {"agree": 3, "disagree": 0}, "mean_difference": -0.12, "mean_absolute_difference_as_percent_of_the_mean_size": 22.2, "mean_absolute_difference_in_changes_between_members_as_percent_of_their_mean_size": 4.7}, "CCSD(T) against ωB97M-V": {"on_each_member's_sign": {"agree": 3, "disagree": 0}, "on_each_pair's_order": {"agree": 3, "disagree": 0}, "mean_difference": -0.02, "mean_absolute_difference_as_percent_of_the_mean_size": 3.7, "mean_absolute_difference_in_changes_between_members_as_percent_of_their_mean_size": 4.7}}}, {"quantity": "the threshold at 0 K of dissociative ionisation, in eV", "methods_and_checks": ["A threshold is the least energy that an electron has to bring for the parts at rest, with no barrier or resonance calculated, and a negative one means that the step gives out energy. Single points in PySCF, in a triple-zeta basis with diffuse functions (quadruple zeta for CCSD(T)), on ωB97X-D3(BJ) structures, with a shared spin–orbit shift and, unless the value is vertical, zero-point energy. A member may never have been made. Each ion has the lowest form that any start reached. Other isomers weren't searched for, and may lie lower. The check that follows covers only the members that are marked as within it. On 16 measured thresholds of dissociative ionisation (of halomethanes, three hydrides and three carbonyls), ωB97M-V is off by a mean of 0.25 eV (2.1%), which passes the limit of 3% that was set beforehand, as do its trends."], "members": [{"member": "e⁻ + SnF3 → SnF2⁺ + F + 2 e⁻", "ωB97M-V": 13.62, "PBE0-D3(BJ)": 13.51, "r²SCAN-D4": 13.67, "B2GP-PLYP-D3(BJ)": 13.61, "CCSD(T)": 13.72}, {"member": "e⁻ + SnF2Br → SnFBr⁺ + F + 2 e⁻", "ωB97M-V": 12.92, "PBE0-D3(BJ)": 12.8, "r²SCAN-D4": 12.99, "B2GP-PLYP-D3(BJ)": 12.85, "CCSD(T)": 12.98}, {"member": "e⁻ + SnFBr2 → SnBr2⁺ + F + 2 e⁻", "ωB97M-V": 12.48, "PBE0-D3(BJ)": 12.33, "r²SCAN-D4": 12.52, "B2GP-PLYP-D3(BJ)": 12.37, "CCSD(T)": 12.51}], "agreement": {"margin": 0.05, "all methods": {"on_each_member's_sign": {"agree": 3, "disagree": 0}, "on_each_pair's_order": {"agree": 3, "disagree": 0}}, "PBE0-D3(BJ) against ωB97M-V": {"on_each_member's_sign": {"agree": 3, "disagree": 0}, "on_each_pair's_order": {"agree": 3, "disagree": 0}, "mean_difference": -0.127, "mean_absolute_difference_as_percent_of_the_mean_size": 1.0, "mean_absolute_difference_in_changes_between_members_as_percent_of_their_mean_size": 3.5}, "r²SCAN-D4 against ωB97M-V": {"on_each_member's_sign": {"agree": 3, "disagree": 0}, "on_each_pair's_order": {"agree": 3, "disagree": 0}, "mean_difference": 0.0533, "mean_absolute_difference_as_percent_of_the_mean_size": 0.4, "mean_absolute_difference_in_changes_between_members_as_percent_of_their_mean_size": 2.6}, "B2GP-PLYP-D3(BJ) against ωB97M-V": {"on_each_member's_sign": {"agree": 3, "disagree": 0}, "on_each_pair's_order": {"agree": 3, "disagree": 0}, "mean_difference": -0.0633, "mean_absolute_difference_as_percent_of_the_mean_size": 0.5, "mean_absolute_difference_in_changes_between_members_as_percent_of_their_mean_size": 8.8}, "CCSD(T) against ωB97M-V": {"on_each_member's_sign": {"agree": 3, "disagree": 0}, "on_each_pair's_order": {"agree": 3, "disagree": 0}, "mean_difference": 0.0633, "mean_absolute_difference_as_percent_of_the_mean_size": 0.5, "mean_absolute_difference_in_changes_between_members_as_percent_of_their_mean_size": 6.1}}}, {"quantity": "the threshold at 0 K of dissociative attachment, with the electron on what remains, in eV", "methods_and_checks": ["A threshold is the least energy that an electron has to bring for the parts at rest, with no barrier or resonance calculated, and a negative one means that the step gives out energy. Single points in PySCF, in a triple-zeta basis with diffuse functions (quadruple zeta for CCSD(T)), on ωB97X-D3(BJ) structures, with a shared spin–orbit shift and, unless the value is vertical, zero-point energy. A member may never have been made. Each ion has the lowest form that any start reached. Other isomers weren't searched for, and may lie lower. Thresholds of attachment aren't checked against measurements."], "members": [{"member": "e⁻ + SnF3 → SnF2⁻ + F", "ωB97M-V": 1.5, "PBE0-D3(BJ)": 1.44, "r²SCAN-D4": 1.63, "B2GP-PLYP-D3(BJ)": 1.43, "CCSD(T)": 1.51}, {"member": "e⁻ + SnF2Br → SnFBr⁻ + F", "ωB97M-V": 1.4, "PBE0-D3(BJ)": 1.34, "r²SCAN-D4": 1.52, "B2GP-PLYP-D3(BJ)": 1.34, "CCSD(T)": 1.39}, {"member": "e⁻ + SnFBr2 → SnBr2⁻ + F", "ωB97M-V": 1.27, "PBE0-D3(BJ)": 1.21, "r²SCAN-D4": 1.39, "B2GP-PLYP-D3(BJ)": 1.2, "CCSD(T)": 1.25}], "agreement": {"margin": 0.05, "all methods": {"on_each_member's_sign": {"agree": 3, "disagree": 0}, "on_each_pair's_order": {"agree": 3, "disagree": 0}}, "PBE0-D3(BJ) against ωB97M-V": {"on_each_member's_sign": {"agree": 3, "disagree": 0}, "on_each_pair's_order": {"agree": 3, "disagree": 0}, "mean_difference": -0.06, "mean_absolute_difference_as_percent_of_the_mean_size": 4.3, "mean_absolute_difference_in_changes_between_members_as_percent_of_their_mean_size": 0.0}, "r²SCAN-D4 against ωB97M-V": {"on_each_member's_sign": {"agree": 3, "disagree": 0}, "on_each_pair's_order": {"agree": 3, "disagree": 0}, "mean_difference": 0.123, "mean_absolute_difference_as_percent_of_the_mean_size": 8.9, "mean_absolute_difference_in_changes_between_members_as_percent_of_their_mean_size": 4.3}, "B2GP-PLYP-D3(BJ) against ωB97M-V": {"on_each_member's_sign": {"agree": 3, "disagree": 0}, "on_each_pair's_order": {"agree": 3, "disagree": 0}, "mean_difference": -0.0667, "mean_absolute_difference_as_percent_of_the_mean_size": 4.8, "mean_absolute_difference_in_changes_between_members_as_percent_of_their_mean_size": 4.3}, "CCSD(T) against ωB97M-V": {"on_each_member's_sign": {"agree": 3, "disagree": 0}, "on_each_pair's_order": {"agree": 3, "disagree": 0}, "mean_difference": -0.00667, "mean_absolute_difference_as_percent_of_the_mean_size": 1.0, "mean_absolute_difference_in_changes_between_members_as_percent_of_their_mean_size": 13.0}}}]}